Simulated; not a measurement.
{"formula": "Sr2FeCrAsO3", "space_group": "P4/nmm", "property": "shifts of the vibrations at Γ with pressure", "method": {"name": "harmonic modes at Γ, from force constants by displacements in r²SCAN, in cells with 1% less and more volume, with the shape and atoms relaxed, in the same magnetic order", "program": "The DFT code, with our own scripts for the modes and their slopes", "known_error": "We haven't tested a magnet's slopes against measurement, but in 14 insulators without moments, half of 62 measured slopes, all under 10 cm⁻¹ per GPa, were met within 0.4."}, "notes": ["A Grüneisen parameter is −d ln ν/d ln V, and a slope is that times the frequency over the bulk modulus, both at zero pressure and 0 K.", "In our tests, two codes' Grüneisen parameters differed by up to 0.15 for lines above 170 cm⁻¹, and mostly by up to 0.4 for those from 90 to 150, and none under 90 was compared. For a line near 90 cm⁻¹ that pressure softens fast, they were −5.9 and −4.4.", "Polar modes are taken at their transverse frequencies.", "The magnetic order lowers the symmetry, and so splits some lines. Their means are given.", "The remaining notes are on the crystal's structure and ground state.", "In square sheets of Fe in tetrahedra, r²SCAN gives moments that are too large, and often a gap. Real crystals with such sheets are mostly metals, with smaller moments or, as in FeSe and LiFeAs, no magnetic order.", "r²SCAN can choose the wrong magnetic order, or give one to a crystal that really has none."], "caution": "Some of these results are doubtful; see the notes after them.", "values": {"highest_mode_slope_cm-1_per_GPa": 3.4, "highest_mode_gruneisen_parameter": 0.48, "least_gruneisen_parameter_of_modes_from_50_cm-1": 0.35, "modes": [{"frequency_cm-1": 64, "symmetry": "Eg", "allowed_in": "Raman", "gruneisen_parameter": 1.1, "slope_cm-1_per_GPa": 0.7, "kinetic_energy_and_motion": "Sr 61%, Cr 19%"}, {"frequency_cm-1": 69, "symmetry": "Eu", "allowed_in": "infrared", "gruneisen_parameter": 2.3, "slope_cm-1_per_GPa": 1.7, "kinetic_energy_and_motion": "Sr 37%, As 28%, Fe 27%"}, {"frequency_cm-1": 79, "symmetry": "A2u", "allowed_in": "infrared", "gruneisen_parameter": 2.1, "slope_cm-1_per_GPa": 1.7, "kinetic_energy_and_motion": "As 36%, Fe 26%, Sr 25%"}, {"frequency_cm-1": 109, "symmetry": "Eg", "allowed_in": "Raman", "gruneisen_parameter": 1.8, "slope_cm-1_per_GPa": 2.1, "kinetic_energy_and_motion": "Sr 82%"}, {"frequency_cm-1": 115, "symmetry": "Eu", "allowed_in": "infrared", "gruneisen_parameter": 2.4, "slope_cm-1_per_GPa": 3.0, "kinetic_energy_and_motion": "Sr 75%"}, {"frequency_cm-1": 116, "symmetry": "A1g", "allowed_in": "Raman", "gruneisen_parameter": 1.7, "slope_cm-1_per_GPa": 2.1, "kinetic_energy_and_motion": "Sr 63%, O 15%"}, {"frequency_cm-1": 133, "symmetry": "Eg", "allowed_in": "Raman", "gruneisen_parameter": 1.7, "slope_cm-1_per_GPa": 2.4, "kinetic_energy_and_motion": "As 49%, Fe 28%"}, {"frequency_cm-1": 163, "symmetry": "Eu", "allowed_in": "infrared", "gruneisen_parameter": 1.7, "slope_cm-1_per_GPa": 3.0, "kinetic_energy_and_motion": "O 55%, Sr 33%"}, {"frequency_cm-1": 175, "symmetry": "Eg", "allowed_in": "Raman", "gruneisen_parameter": 1.59, "slope_cm-1_per_GPa": 3.0, "kinetic_energy_and_motion": "O 44%, Sr 33%, Cr 22%"}, {"frequency_cm-1": 184, "symmetry": "A2u", "allowed_in": "infrared", "gruneisen_parameter": 1.36, "slope_cm-1_per_GPa": 2.7, "kinetic_energy_and_motion": "Sr 85%"}, {"frequency_cm-1": 186, "symmetry": "A1g", "allowed_in": "Raman", "gruneisen_parameter": 1.03, "slope_cm-1_per_GPa": 2.0, "kinetic_energy_and_motion": "As 74%"}, {"frequency_cm-1": 199, "symmetry": "A1g", "allowed_in": "Raman", "gruneisen_parameter": 0.9, "slope_cm-1_per_GPa": 1.9, "kinetic_energy_and_motion": "Sr 73%, Cr 22%"}, {"frequency_cm-1": 201, "symmetry": "B1g", "allowed_in": "Raman", "gruneisen_parameter": 1.61, "slope_cm-1_per_GPa": 3.5, "kinetic_energy_and_motion": "Fe 100%"}, {"frequency_cm-1": 214, "symmetry": "A2u", "allowed_in": "infrared", "gruneisen_parameter": 1.62, "slope_cm-1_per_GPa": 3.7, "kinetic_energy_and_motion": "Sr 42%, Cr 34%, O 22%"}, {"frequency_cm-1": 218, "symmetry": "A1g", "allowed_in": "Raman", "gruneisen_parameter": 1.21, "slope_cm-1_per_GPa": 2.8, "kinetic_energy_and_motion": "Sr 51%, Cr 24%, As 19%"}, {"frequency_cm-1": 233, "symmetry": "Eu", "allowed_in": "infrared", "gruneisen_parameter": 1.29, "slope_cm-1_per_GPa": 3.2, "kinetic_energy_and_motion": "Fe 34%, As 33%, O 20%"}, {"frequency_cm-1": 236, "symmetry": "Eu", "allowed_in": "infrared", "gruneisen_parameter": 1.2, "slope_cm-1_per_GPa": 3.0, "kinetic_energy_and_motion": "O 36%, Cr 22%, As 16%"}, {"frequency_cm-1": 249, "symmetry": "Eg", "allowed_in": "Raman", "gruneisen_parameter": 0.83, "slope_cm-1_per_GPa": 2.2, "kinetic_energy_and_motion": "O 69%, Cr 23%"}, {"frequency_cm-1": 262, "symmetry": "Eg", "allowed_in": "Raman", "gruneisen_parameter": 1.49, "slope_cm-1_per_GPa": 4.2, "kinetic_energy_and_motion": "Fe 65%, As 34%"}, {"frequency_cm-1": 276, "symmetry": "A2u", "allowed_in": "infrared", "gruneisen_parameter": 1.02, "slope_cm-1_per_GPa": 3.0, "kinetic_energy_and_motion": "Fe 56%, As 41%"}, {"frequency_cm-1": 296, "symmetry": "B1g", "allowed_in": "Raman", "gruneisen_parameter": 1.08, "slope_cm-1_per_GPa": 3.4, "kinetic_energy_and_motion": "O 100%"}, {"frequency_cm-1": 297, "symmetry": "B2u", "allowed_in": "neither Raman nor infrared", "gruneisen_parameter": 1.08, "slope_cm-1_per_GPa": 3.4, "kinetic_energy_and_motion": "O 100%"}, {"frequency_cm-1": 379, "symmetry": "Eu", "allowed_in": "infrared", "gruneisen_parameter": 1.33, "slope_cm-1_per_GPa": 5.3, "kinetic_energy_and_motion": "O 74%, Cr 25%"}, {"frequency_cm-1": 379, "symmetry": "Eg", "allowed_in": "Raman", "gruneisen_parameter": 1.32, "slope_cm-1_per_GPa": 5.3, "kinetic_energy_and_motion": "O 74%, Cr 25%"}, {"frequency_cm-1": 414, "symmetry": "A2u", "allowed_in": "infrared", "gruneisen_parameter": 0.35, "slope_cm-1_per_GPa": 1.5, "kinetic_energy_and_motion": "O 71%, Cr 26%"}, {"frequency_cm-1": 442, "symmetry": "A1g", "allowed_in": "Raman", "gruneisen_parameter": 0.51, "slope_cm-1_per_GPa": 2.4, "kinetic_energy_and_motion": "O 87%"}, {"frequency_cm-1": 504, "symmetry": "Eu", "allowed_in": "infrared", "gruneisen_parameter": 1.92, "slope_cm-1_per_GPa": 10.3, "kinetic_energy_and_motion": "O 93%; stretches Cr–O"}, {"frequency_cm-1": 504, "symmetry": "Eg", "allowed_in": "Raman", "gruneisen_parameter": 1.92, "slope_cm-1_per_GPa": 10.3, "kinetic_energy_and_motion": "O 93%; stretches Cr–O"}, {"frequency_cm-1": 628, "symmetry": "A2u", "allowed_in": "infrared", "gruneisen_parameter": 0.63, "slope_cm-1_per_GPa": 4.3, "kinetic_energy_and_motion": "O 88%; stretches Cr–O"}, {"frequency_cm-1": 661, "symmetry": "A1g", "allowed_in": "Raman", "gruneisen_parameter": 0.48, "slope_cm-1_per_GPa": 3.4, "kinetic_energy_and_motion": "O 83%, Cr 17%; stretches Cr–O"}], "bulk_modulus_GPa": 94, "percent_change_of_axes_for_1_percent_of_volume": {"a": 0.24, "c": 0.53}}, "structure": {"origin_choice": 2, "cell": {"a": 3.931, "c": 15.805}, "sites": [["Sr", "2c", 0.25, 0.25, 0.1967], ["Sr", "2c", 0.25, 0.25, 0.415], ["Fe", "2a", 0.75, 0.25, 0], ["Cr", "2c", 0.25, 0.25, 0.6885], ["As", "2c", 0.25, 0.25, 0.9088], ["O", "2c", 0.25, 0.25, 0.5695], ["O", "4f", 0.75, 0.25, 0.2967]], "relaxed_in": "r²SCAN", "starting_structure": "a calculated one from the Materials Project"}, "ground_state": {"method": "r²SCAN", "program": "dft", "energy_above_hull_meV_per_atom": 0, "magnetic_order": "antiferromagnetic"}, "notes_on_the_results": {"notes": ["Those differ slightly, which adds to the error of any difference between the runs, and can by itself fail a check.", "In frozen waves, with the same functional and other k-points, the mode nearest to the one at 133 cm⁻¹ lies at 148, so that frequency is doubtful.", "In frozen waves, with the same functional and other k-points, the mode nearest to the one at 262 cm⁻¹ lies at 252, so that frequency is doubtful.", "A separate calculation of its harmonic spectrum, by frozen waves, found no imaginary mode at its own wavevectors.", "The remaining notes are on the crystal's structure and ground state.", "In its magnetic order, a distortion strains the crystal by up to 0.5%, which is averaged out in the structure that is given."]}, "run_times": {"this_property": ["r²SCAN relaxation in a fixed cell, 7 runs (32 atoms, 100 k-points, spin-polarised): from 45 s (1 step) to 97 s (4 steps) on 16 vCPUs, summing to 8.6 min.", "r²SCAN finite-difference Γ-point phonons with their ground state, 2 runs (32 atoms, 100 k-points, spin-polarised): 26 to 37 min each on 16 vCPUs (AMD EPYC).", "r²SCAN finite-difference Γ-point phonons with their ground state (32 atoms, 100 k-points, spin-polarised): 1.8 h on 16 vCPUs (AMD EPYC).", "Together these used 47 vCPU-hours."]}}